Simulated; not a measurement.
{"property": "core-level binding energies and their shifts (XPS)", "surface": "amorphous SiO₂ with 4.1 F per nm²", "species": "MeCHO (acetaldehyde), after a reaction on the surface. Its O is bonded to 1 Si of the surface; 1 of its C is bonded to 1 O of the surface. It has gone into one of the slab's bonds. Within the slab 1 Si–O bond opened.", "structure_from": "r²SCAN+rVV10 in our DFT code relaxed it, after a search with a learned potential. That search was for the whole adsorbate and met this product on the way, so other products may lie lower, and the barrier to it wasn't calculated. In that functional it lies at -1.12 eV from the clean slab and the free adsorbate.", "series": ["Core levels of the products of the adsorption of aldehydes and ketones on amorphous SiO₂ with 4.1 F per nm², changing the groups on the carbonyl", "Core levels of the products of the adsorption of MeCHO on amorphous SiO₂, changing how the surface is ended"], "slab": "The slab was cut from a glass that the learned potential PET-MAD-S 1.6 quenched from the melt, and that r²SCAN+rVV10 relaxed to zero stress. Its lower part is held, and the cut bonds there are capped with H or OH. That potential chose which silanols to condense, and annealed the top, and r²SCAN+rVV10 then chose among several forms. F took the place of every silanol's OH, and one Si bears two. Here its cell has 55 O, 29 Si, 10 H, 6 F and 2 C in all, on 1.45 nm², which makes 0.69 of the added species per nm². This is one patch of 1.5 nm² of one glass, whose sites differ from each other and from other patches'. It has strained small rings, and hollows about 5 Å deep. Its highest filled level lies at its back. The clean face is metastable, as a rearranged form of a slab of 95 atoms lies about 1.6 eV lower in r²SCAN+rVV10.", "definition": "A binding energy is the energy that takes one electron out of that atom's core shell, with the other electrons relaxed and the nuclei held, as in the main line of an X-ray photoelectron spectrum (XPS). It counts from the clean face's vacuum level, with the substrate's own lines held where they are on the clean face, as spectra are aligned in practice. A measured spectrum counts from the sample's Fermi level, and so lies several eV lower, so it's the distances between the lines here, the substrate's included, that compare with one. A shift is this line less the other, so that a positive one is a higher binding energy. Its initial-state part is the change in the depth of the shell's Kohn–Sham level without a hole, and its final-state part is the rest, which is negative where the hole is better screened. Satellites, multiplets and vibrations are left out.", "method": "Plane-wave PAW DFT in VASP 6.6.1, in r²SCAN, HSE06 and PBEsol, all on that one structure, with a cutoff of 450 eV, real-space projectors, Gaussian smearing of 0.05 eV, the Γ point, and the Coulomb kernel cut off across the vacuum. The PAW files are O, Si_GW, H, F and C. Each energy is the difference of two self-consistent total energies, with and without the hole (ΔSCF). The hole is spherical and has no spin, and the rest of the core is frozen. The runs have no spin. The electron leaves the slab. Our own classical correction turns the thin slab, with a hole in every cell, into a thick solid with one hole. It treats the hole as a charge in a layered dielectric (after Komsa and Pasquarello, Phys. Rev. Lett. 110, 095505, 2013), whose permittivity is the slab's own answer to a field in r²SCAN. With a hole the bands' fillings are held, with few or no empty bands, so VASP's warnings of too few bands and of their order are expected. The energy is minimised until a step gains under 3 meV, or for at most 16 steps (twice, if those still gain over 30), in PBEsol from the ground state's orbitals, and then in each other functional from the last one's. That aims at the state which grows out of the ground state, though where the hole pulls an empty level down, electrons can drift into it. Charges are Bader's, from critic2, and count the hole's own. They're only a rough guide to a shift, since a hole makes its atom's basin swell, and the border between two atoms of one element moves easily. So a species' gain of Bader electrons overstates what the hole draws from the slab, most of all where its atom is bonded to the surface. A bond here is a distance within about 0.4 Å of the sum of two covalent radii.", "scale": "The calculation gives only differences, so each functional is made to match one measured line of each element, which no shift depends on: O 1s at 539.9 eV in H2O gas (as given by Ozaki et al., 2016); C 1s at 290.84 eV in CH4 gas (as given by Wang and Chong, 2025); Si 2p3/2 at 107.1 eV in SiH4 gas (our estimate from the 107.3 eV that Ozaki et al., 2016 give for Si 2p, which we take for the doublet's centre).", "known_errors": "Our lab check was on OH, water and small molecules on oxides, half of them on TiO₂. r²SCAN missed 14 measured shifts between two lines of one element in one sample by 0.30 eV on average, or 11% of their mean size (HSE06 by 0.31 eV and PBEsol by 0.29 eV), and by 1.1 at most, and had the right sign in 14 of the 14 of 0.2 eV or more. It missed 4 distances between lines of unlike elements by 0.34 eV on average, or 0.16% (HSE06 by 0.26 eV and PBEsol by 0.53 eV), and by 0.5 at most. That met our own marks. It had no case like this one, with such a species on this sort of substrate, so these values' errors may be larger. On the molecules by which we chose the PAW files, r²SCAN's shifts differed on average from those of all-electron PySCF, whose whole core relaxes, by 0.03 eV for O (2%; 8 molecules; 0.05 eV in the final-state part alone), 0.05 eV for C (1%; 10 molecules; 0.03 eV in the final-state part alone) and 0.18 eV for Si (7%; 6 molecules; 0.11 eV in the final-state part alone). In tests on a few insulators and semiconductors, a line moved by 0.03 eV on average and 0.16 at most with the holes twice as far apart, at the same coverage (21 holes, in PBEsol); by 0.03 eV on average and 0.10 at most with a thicker slab (9 holes, in PBEsol); by 0.01 eV on average and 0.08 at most with a finer k-mesh (15 holes, in PBEsol); by 0.03 eV on average and 0.13 at most with a cutoff of 600 eV and exact projectors (9 holes, in r²SCAN). Between our thin slabs of one compound, the distance of the substrate's own lines from each other varies by up to about 0.4 eV (0.7 in SrTiO₃). No shift of a surface species from a free molecule was checked against measurements, and such a one also has the error of the face's vacuum level. The lines are for this coverage, and include the field of the species in the other cells. In three PBEsol tests outside metals, a quarter of the coverage moved a line by 0.14 to 0.37 eV, or 14 to 27% of the species' change to the vacuum level. A line also depends on its structure: bonds 0.02 Å shorter moved one molecule's Hf 4f by 0.22 eV.", "substrate": {"about": "Its own lines are of a hole on one atom near the clean slab's middle, which is only 5 Å under its outermost atoms, moved by their initial-state shifts to the mean of that element's atoms there.", "binding_energy_eV": {"Si 2p3/2": {"r²SCAN": 109.51, "HSE06": 109.57, "PBEsol": 109.25}, "O 1s": {"r²SCAN": 538.8, "HSE06": 538.8, "PBEsol": 538.77}}, "standard_deviation_of_those_atoms'_levels_in_r²SCAN_eV": {"Si": 0.17, "O": 0.17}, "electronic_permittivity_in_the_slab's_middle_in_r²SCAN": 2.3, "change_of_the_vacuum_level_from_the_clean_face's_in_r²SCAN_eV": -0.27}, "lines": [{"line": "O 1s", "atom": "O1", "which_is": "O in C2H4O, bonded to C, and to Si of the surface", "atoms_like_it_with_itself": 1, "bond_lengths_ang": {"C": [1.41], "surface Si": [1.62]}, "height_over_the_clean_face's_outermost_heavy_atom_ang": -2.1, "binding_energy_eV": {"r²SCAN": 538.46, "HSE06": 538.46, "PBEsol": 538.48}, "shifts": [{"from": "the substrate's own line", "eV": {"r²SCAN": -0.34, "HSE06": -0.34, "PBEsol": -0.29}, "initial-state_part_in_r²SCAN_eV": -0.18, "final-state_part_in_r²SCAN_eV": -0.16}, {"from": "free MeCHO's O bonded to C", "eV": {"r²SCAN": 0.01, "HSE06": 0.01, "PBEsol": -0.08}, "initial-state_part_in_r²SCAN_eV": 1.25, "final-state_part_in_r²SCAN_eV": -1.24}], "in_r²SCAN": {"bader_charge_without_and_with_the_hole_e": [-1.41, -0.79], "species'_gain_of_bader_electrons_with_the_hole": 0.26, "correction_for_the_hole's_images_already_included_eV": 2.15}}, {"line": "C 1s", "atom": "C2", "which_is": "C in C2H4O, bonded to H, O and C, and to O of the surface", "atoms_like_it_with_itself": 1, "bond_lengths_ang": {"H": [1.1], "O": [1.41], "C": [1.51], "surface O": [1.41]}, "height_over_the_clean_face's_outermost_heavy_atom_ang": -0.9, "binding_energy_eV": {"r²SCAN": 294.46, "HSE06": 294.57, "PBEsol": 294.34}, "shifts": [{"from": "free MeCHO's C bonded to H, O and C", "eV": {"r²SCAN": 0.39, "HSE06": 0.4, "PBEsol": 0.32}, "initial-state_part_in_r²SCAN_eV": 1.79, "final-state_part_in_r²SCAN_eV": -1.4}], "in_r²SCAN": {"bader_charge_without_and_with_the_hole_e": [1.02, -0.03], "species'_gain_of_bader_electrons_with_the_hole": 0.63, "correction_for_the_hole's_images_already_included_eV": 2.24}}, {"line": "C 1s", "atom": "C3", "which_is": "C in C2H4O, bonded to 3 H and C", "atoms_like_it_with_itself": 1, "bond_lengths_ang": {"H": [1.09, 1.09, 1.09], "C": [1.51]}, "height_over_the_clean_face's_outermost_heavy_atom_ang": 0.3, "binding_energy_eV": {"r²SCAN": 290.62, "HSE06": 290.65, "PBEsol": 290.59}, "shifts": [{"from": "free MeCHO's C bonded to 3 H and C", "eV": {"r²SCAN": -0.86, "HSE06": -0.85, "PBEsol": -0.89}, "initial-state_part_in_r²SCAN_eV": 0.05, "final-state_part_in_r²SCAN_eV": -0.91}], "in_r²SCAN": {"bader_charge_without_and_with_the_hole_e": [0.1, -1.12], "species'_gain_of_bader_electrons_with_the_hole": 0.16, "correction_for_the_hole's_images_already_included_eV": 2.35}}, {"line": "Si 2p3/2", "atom": "Si4", "which_is": "surface Si bonded to 3 O, and to O of the species", "atoms_like_it_with_itself": 1, "bond_lengths_ang": {"O": [1.62, 1.62, 1.63], "species O": [1.62]}, "height_over_the_clean_face's_outermost_heavy_atom_ang": -3.4, "binding_energy_eV": {"r²SCAN": 109.16, "HSE06": 109.23, "PBEsol": 108.92}, "shifts": [{"from": "the substrate's own line", "eV": {"r²SCAN": -0.35, "HSE06": -0.34, "PBEsol": -0.33}, "initial-state_part_in_r²SCAN_eV": -0.29, "final-state_part_in_r²SCAN_eV": -0.06}], "in_r²SCAN": {"bader_charge_without_and_with_the_hole_e": [3.23, 3.49], "correction_for_the_hole's_images_already_included_eV": 2.08}}, {"line": "O 1s", "atom": "O5", "which_is": "surface O bonded to Si, and to C of the species", "atoms_like_it_with_itself": 1, "bond_lengths_ang": {"Si": [1.6], "species C": [1.41]}, "height_over_the_clean_face's_outermost_heavy_atom_ang": -1.1, "binding_energy_eV": {"r²SCAN": 538.52, "HSE06": 538.53, "PBEsol": 538.55}, "shifts": [{"from": "the substrate's own line", "eV": {"r²SCAN": -0.28, "HSE06": -0.27, "PBEsol": -0.23}, "initial-state_part_in_r²SCAN_eV": -0.31, "final-state_part_in_r²SCAN_eV": 0.03}], "in_r²SCAN": {"bader_charge_without_and_with_the_hole_e": [-1.4, -0.78], "correction_for_the_hole's_images_already_included_eV": 2.22}}], "agreement_of_the_functionals": {"shifts_whose_sign_they_agree_on": 5, "shifts_whose_sign_they_disagree_on": 0, "other_shifts_within_0.1_eV_of_zero_in_one_or_more": 1, "their_mean_span": "0.06 eV, or 15% of the shifts' mean size"}, "clean_face's_top_atoms'_binding_energies_in_r²SCAN_eV": ["Si bonded to F and 3 O, 1.6 Å deep: 109.78", "O bonded to 2 Si, 2.7 Å deep: 538.83", "Si bonded to 2 F and 2 O, 1.5 Å deep: 110.30", "Si bonded to 4 O, 2.1 Å deep: 109.64"], "structure": {"about": "In Å, with z along the outward normal. The atoms with lines are numbered, and the rest of the species and the slab's nearest atoms follow.", "cell_ang": [[12.048, 0.0, 0.0], [-0.184, 12.041, 0.0], [0.0, 0.0, 22.0]], "atoms": ["O1 0.00 0.00 0.00", "C2 -0.04 0.78 1.18", "C3 -0.39 -0.09 2.36", "Si4 1.01 -0.01 -1.27", "O5 -1.06 1.74 1.03", "H 0.38 -0.82 2.55", "H -1.34 -0.59 2.16", "H -0.51 0.55 3.24", "H 0.92 1.28 1.32", "Si -0.89 3.33 0.92", "O 0.17 -0.41 -2.59", "O 1.69 1.43 -1.51", "O 2.14 -1.15 -1.03", "O 1.58 -2.36 1.28", "O -2.31 4.01 1.20", "F 0.14 3.85 1.99", "F -3.50 0.33 0.99", "O -0.30 3.75 -0.52", "Si -1.39 -0.72 -2.77", "O -2.27 0.32 -1.91", "O -0.88 -3.27 0.88", "Si 2.78 -1.88 0.29", "Si 3.16 2.03 -1.81", "F -3.38 -3.03 1.39", "Si 0.68 -3.65 0.86", "O 4.15 1.39 -0.70", "O 3.77 -0.78 0.93", "O -1.67 -2.21 -2.22"]}, "run_times": ["the ground state of a slab in VASP, in PBEsol and then r²SCAN and then HSE06, with its answer to a field (102 atoms): 1,058 s on 16 vCPUs (AMD EPYC).", "a core hole of a slab in VASP, in PBEsol and then r²SCAN and then HSE06, 5 runs (102 atoms): 371 to 548 s each on 16 vCPUs (AMD EPYC, Intel Xeon)."]}